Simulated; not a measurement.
{"formula": "Ti2Ag", "space_group": "I4/mmm", "property": "relaxed structure and ground state", "method": {"name": "r²SCAN+rVV10", "program": "dft", "in_general": "The crystal is relaxed with density functional theory in a plane-wave PAW code, using r²SCAN+rVV10, with spin. That is r²SCAN, a meta-GGA functional, with the nonlocal rVV10 term for dispersion forces. DFT starts from a learned potential's guess (PET-MAD or PET-OMat) where that lies near the starting structure, and from the starting structure too where the guess goes far. A few collinear magnetic orders are tried wherever a moment survives, and the relaxation keeps the starting symmetry unless such an order lowers it. All this is at 0 K, for perfectly ordered crystals, without zero-point energy, spin–orbit coupling or a Hubbard U."}, "values": {"volume_Å3_per_atom": 16.89, "density_g_per_cm3": 6.67, "formation_energy_eV_per_atom": -0.044, "cohesive_energy_eV_per_atom": 4.38, "band_gap_eV": 0.0, "magnetic_order": "none"}, "structure": {"cell": {"a": 2.928, "c": 11.822}, "sites": [["Ti", "4e", 0, 0, 0.3287], ["Ag", "2a", 0, 0, 0]], "relaxed_in": "r²SCAN+rVV10", "starting_structure": "a calculated one from the Materials Project", "before_relaxation": {"space_group": "I4/mmm", "cell": {"a": 2.945, "c": 11.824}, "sites": [["Ti", "4e", 0, 0, 0.3285], ["Ag", "2a", 0, 0, 0]]}}, "notes_on_the_results": {"notes": ["Relaxed Ti₂Ag: space group I4/mmm, 3 atoms in the primitive cell, 16.89 Å³ per atom, 6.67 g/cm³", "Neighbours: Ti has 8 Ti (4 at 2.78 and 4 at 2.93 Å) and 4 Ag at 2.90 Å [cuboctahedron]. Ag has 8 Ti at 2.90 Å and 4 Ag at 2.93 Å [cuboctahedron].", "Formation energy: −0.044 eV per atom, from ω-Ti (space group P6/mmm, lower in r²SCAN+rVV10 than its usual form) and fcc Ag (space group Fm-3m).", "Magnetism: no moments. No lower state came from starting with parallel spins.", "Band gap (r²SCAN+rVV10): none, so it is a metal. The density of states at the Fermi level, averaged over about 0.1 eV, is 0.52 per eV per atom."]}, "run_times": {"this_calculation": ["r²SCAN+rVV10 single point, 4 runs (3 atoms): from 5 s (243 k-points, spin-polarised) to 6 s (576 k-points, light settings) on 4 vCPUs, summing to 22 s.", "r²SCAN+rVV10 relaxation (3 atoms, 800 k-points, 5 steps): 10 s on 4 vCPUs (AMD EPYC).", "r²SCAN+rVV10 relaxation (3 atoms, 4,096 k-points, 6 steps): 10 s on 16 vCPUs (AMD EPYC).", "r²SCAN+rVV10 single point with band energies (3 atoms, 1,125 k-points, bands at 351 k-points): 10 s on 4 vCPUs (Intel Xeon).", "Together these used 5.5 vCPU-minutes."]}}